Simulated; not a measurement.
{"material": "amorphous Si₀.₇Al₀.₃O₀.₇₄N₀.₇₄ on SiGe₃", "family": "amorphous insulators on silicon, germanium and other cubic channels", "design": {"channel": "SiGe3", "host": "Si", "guest": "Al", "share": 0.3, "nitrogen": 0.5}, "what": "one cell of amorphous Si₀.₇Al₀.₃O₀.₇₄N₀.₇₄", "formula": "Al15N37O37Si35", "method": "Quenched from the melt with the learned potential PET-MAD, which also gave the vibrations, and relaxed with its cell in r²SCAN (our DFT code). The gap with vibrations is from one snapshot, so its difference from the gap at rest is noisy. A gap is at Γ. It passes over one filled level for every 20 anions, and up to as many empty ones that are spread over fewer than ten atoms. The optical permittivity is from r²SCAN in VASP.", "check_against_measurements": {"summary": "This method failed its check, against internal photoemission from one group on 12 channels and photoemission from seven groups on silicon. Between channels, a change in the insulator's conduction edge over the channel's valence edge was 0.68 eV off (root mean square), where 0.5 was allowed and predicting no change gives 0.70. A change of insulator was 0.69 eV off for electrons, against 0.64, and 0.87 for holes, against 0.92. Without silica, both were about twice as far off as predicting no change. Against internal photoemission, the conduction edges of insulators other than silica lay 0.5 eV too low on silicon, on average, and 0.5 eV too high on germanium. Barriers for holes were 0.7 eV too high on average, and Al₂O₃'s and HfO₂'s on silicon 0.9 to 2.3 eV too high. Nine of the alloy channels weren't compared, SiGe among them. The channel's gap, which the barrier for electrons subtracts, is unchecked, as are the density, the permittivity and the bonds.", "properties": {}}, "caveats": ["By our own rule, a cell is partly crystallised if its cations' strongest Bragg peak is over half a perfect crystal's. Glassy ones have 0.15 to 0.4 of it, and some lie between.", "The hybrid's gaps of these glasses can miss those of real films by about 2 eV either way. Silica's is 9.9 eV against a measured 8.9 (Afanas'ev and Stesmans, 2000)."], "quench_ps": 13.8, "partly_crystallised": false, "density_g_cm3": 2.473, "optical_permittivity_zz": 2.876, "gap_ev": {"r2scan": 3.822, "hse06": 4.74, "dielectric_dependent_pbe0": 6.348, "dielectric_dependent_pbe0_with_vibrations": 6.251}, "cations": {"Al": {"anions_around": 4.2, "median_bond_angstrom": 1.868}, "Si": {"anions_around": 4.0, "median_bond_angstrom": 1.697}}, "largest_force_left_ev_angstrom": 0.048, "structure_from_learned_potential": {"lattice_angstrom": [[11.903, 0.0, 0.0], [0.0, 11.903, 0.0], [0.0, 0.0, 11.903]], "sites_fractional": [["Al", 0.1033, 0.7444, 0.1861], ["Si", 0.5316, 0.4066, 0.2126], ["O", 0.7858, 0.6771, 0.829], ["Al", 0.6617, 0.6319, 0.8879], ["N", 0.6755, 0.3933, 0.4135], ["N", 0.6408, 0.2935, 0.9849], ["N", 0.2984, 0.658, 0.4265], ["Si", 0.0011, 0.7539, 0.3846], ["Si", 0.5734, 0.1783, 0.9426], ["N", 0.5669, 0.0709, 0.0368], ["Si", 0.9689, 0.5183, 0.2748], ["N", 0.3338, 0.4676, 0.5611], ["Al", 0.2435, 0.4615, 0.8922], ["N", 0.7978, 0.3371, 0.8087], ["N", 0.9137, 0.4679, 0.3983], ["N", 0.2864, 0.2467, 0.0621], ["Si", 0.8256, 0.6913, 0.5753], ["Si", 0.2921, 0.8076, 0.8582], ["N", 0.653, 0.9148, 0.1383], ["Si", 0.2856, 0.9064, 0.1915], ["N", 0.3928, 0.4919, 0.8437], ["N", 0.8454, 0.5634, 0.2205], ["O", 0.585, 0.2812, 0.2148], ["N", 0.4452, 0.7292, 0.5848], ["Si", 0.7752, 0.0317, 0.8477], ["Si", 0.7628, 0.5412, 0.1084], ["N", 0.9249, 0.224, 0.029], ["O", 0.376, 0.7255, 0.9494], ["Al", 0.8347, 0.404, 0.6733], ["O", 0.4428, 0.4104, 0.0981], ["O", 0.9646, 0.813, 0.8573], ["Al", 0.7352, 0.1974, 0.7204], ["Si", 0.3925, 0.5988, 0.5224], ["O", 0.4091, 0.1339, 0.6654], ["O", 0.6368, 0.128, 0.6291], ["Si", 0.9728, 0.4844, 0.5235], ["O", 0.1353, 0.3325, 0.3974], ["N", 0.0357, 0.8516, 0.2925], ["Si", 0.0867, 0.3672, 0.7181], ["Si", 0.3755, 0.7489, 0.0908], ["N", 0.2294, 0.02, 0.1227], ["O", 0.9283, 0.0186, 0.1657], ["O", 0.1217, 0.2054, 0.2109], ["Si", 0.3531, 0.8042, 0.6631], ["O", 0.5373, 0.2794, 0.5288], ["Al", 0.774, 0.4619, 0.3247], ["O", 0.8872, 0.7229, 0.4542], ["Si", 0.301, 0.3837, 0.1074], ["O", 0.7647, 0.901, 0.8148], ["O", 0.4601, 0.4298, 0.3244], ["N", 0.0042, 0.8077, 0.0827], ["N", 0.4919, 0.062, 0.4651], ["Si", 0.1606, 0.6246, 0.4275], ["Si", 0.2435, 0.153, 0.171], ["O", 0.1921, 0.3224, 0.6365], ["Al", 0.3521, 0.0439, 0.7632], ["N", 0.2496, 0.7668, 0.1557], ["O", 0.0454, 0.294, 0.8219], ["N", 0.5318, 0.5528, 0.5363], ["Al", 0.1896, 0.012, 0.9709], ["Al", 0.3835, 0.0496, 0.3537], ["Si", 0.9024, 0.3393, 0.1165], ["N", 0.6894, 0.1657, 0.386], ["Si", 0.5115, 0.144, 0.5791], ["N", 0.032, 0.0132, 0.9638], ["Si", 0.5661, 0.6607, 0.6259], ["Al", 0.9199, 0.2369, 0.8622], ["N", 0.1064, 0.5304, 0.5143], ["O", 0.7403, 0.126, 0.1763], ["O", 0.8079, 0.3201, 0.2297], ["O", 0.4624, 0.6536, 0.1338], ["N", 0.6365, 0.5052, 0.1952], ["N", 0.9777, 0.3892, 0.6305], ["O", 0.6281, 0.7301, 0.262], ["N", 0.4152, 0.8846, 0.118], ["O", 0.268, 0.3221, 0.8433], ["N", 0.3035, 0.9213, 0.3325], ["O", 0.2387, 0.4782, 0.0324], ["N", 0.3729, 0.8963, 0.7742], ["O", 0.8829, 0.7768, 0.6625], ["Si", 0.0407, 0.8653, 0.9562], ["Si", 0.6767, 0.2743, 0.4849], ["N", 0.4584, 0.2444, 0.8938], ["Si", 0.7039, 0.23, 0.2549], ["Si", 0.733, 0.3811, 0.9291], ["Si", 0.6997, 0.0371, 0.085], ["O", 0.8024, 0.0318, 0.9902], ["N", 0.6843, 0.6478, 0.0446], ["O", 0.2743, 0.8689, 0.5746], ["Si", 0.9447, 0.884, 0.1897], ["Si", 0.3202, 0.2205, 0.9216], ["O", 0.828, 0.832, 0.2388], ["O", 0.8574, 0.5548, 0.5981], ["N", 0.5512, 0.6587, 0.7764], ["O", 0.2441, 0.3938, 0.2289], ["N", 0.2766, 0.0949, 0.8799], ["O", 0.6916, 0.7057, 0.588], ["N", 0.0651, 0.6298, 0.3031], ["O", 0.3243, 0.1597, 0.2803], ["O", 0.6542, 0.1107, 0.8427], ["Al", 0.2675, 0.8183, 0.4384], ["Si", 0.1248, 0.3313, 0.2632], ["O", 0.1142, 0.7545, 0.4662], ["N", 0.0135, 0.4013, 0.1953], ["Si", 0.4165, 0.6309, 0.8182], ["N", 0.8241, 0.4346, 0.031], ["Al", 0.1999, 0.4033, 0.5073], ["O", 0.7573, 0.2947, 0.5986], ["Si", 0.5205, 0.9727, 0.1326], ["Al", 0.5087, 0.3907, 0.9323], ["Si", 0.9433, 0.0828, 0.0459], ["Al", 0.3046, 0.4137, 0.7046], ["N", 0.3025, 0.6998, 0.7591], ["N", 0.1821, 0.8603, 0.9237], ["O", 0.5148, 0.0366, 0.2605], ["O", 0.637, 0.4801, 0.8945], ["O", 0.6718, 0.9281, 0.3661], ["Al", 0.5286, 0.4262, 0.4557], ["N", 0.8584, 0.1189, 0.7798], ["Si", 0.596, 0.6433, 0.1598], ["O", 0.1616, 0.4785, 0.7689], ["Si", 0.6032, 0.046, 0.3772], ["Si", 0.6964, 0.8479, 0.2562], ["Si", 0.8482, 0.7909, 0.7944]]}, "structure_after_r2scan": {"lattice_angstrom": [[12.017, -0.062, -0.023], [-0.062, 11.83, -0.065], [-0.023, -0.065, 11.798]], "sites_fractional": [["Al", 0.1029, 0.7458, 0.1883], ["Si", 0.5331, 0.4047, 0.2109], ["O", 0.7855, 0.6737, 0.8277], ["Al", 0.6613, 0.6318, 0.8873], ["N", 0.6766, 0.3935, 0.4128], ["N", 0.6385, 0.2935, 0.9802], ["N", 0.2966, 0.6595, 0.4291], ["Si", 0.0027, 0.7556, 0.3871], ["Si", 0.5723, 0.1754, 0.9394], ["N", 0.5675, 0.0672, 0.0336], ["Si", 0.9686, 0.519, 0.276], ["N", 0.3309, 0.4702, 0.5641], ["Al", 0.246, 0.4644, 0.8944], ["N", 0.799, 0.3358, 0.8079], ["N", 0.914, 0.4681, 0.3993], ["N", 0.2863, 0.2469, 0.0625], ["Si", 0.8252, 0.69, 0.5744], ["Si", 0.2914, 0.8069, 0.8588], ["N", 0.652, 0.9126, 0.1372], ["Si", 0.2858, 0.9066, 0.1906], ["N", 0.3943, 0.4923, 0.8434], ["N", 0.846, 0.5633, 0.2216], ["O", 0.5862, 0.2791, 0.2106], ["N", 0.4476, 0.7318, 0.5852], ["Si", 0.7745, 0.0302, 0.8454], ["Si", 0.7616, 0.5419, 0.1095], ["N", 0.9232, 0.2235, 0.0283], ["O", 0.3741, 0.7228, 0.9497], ["Al", 0.836, 0.4069, 0.6745], ["O", 0.4434, 0.4092, 0.0979], ["O", 0.9613, 0.8112, 0.859], ["Al", 0.7386, 0.1979, 0.7188], ["Si", 0.3914, 0.5993, 0.5234], ["O", 0.4104, 0.1352, 0.6651], ["O", 0.6376, 0.1306, 0.6279], ["Si", 0.9743, 0.4838, 0.525], ["O", 0.1327, 0.3343, 0.3978], ["N", 0.0341, 0.8537, 0.2949], ["Si", 0.0866, 0.3681, 0.7208], ["Si", 0.374, 0.7463, 0.0923], ["N", 0.2303, 0.0193, 0.1209], ["O", 0.9274, 0.0182, 0.1659], ["O", 0.1231, 0.2044, 0.2103], ["Si", 0.3568, 0.8067, 0.6643], ["O", 0.5392, 0.2814, 0.53], ["Al", 0.7755, 0.462, 0.3251], ["O", 0.8891, 0.7225, 0.4547], ["Si", 0.3027, 0.3843, 0.1095], ["O", 0.7624, 0.8981, 0.813], ["O", 0.4618, 0.4273, 0.3231], ["N", 0.005, 0.8063, 0.0839], ["N", 0.493, 0.0614, 0.4654], ["Si", 0.1599, 0.6269, 0.4309], ["Si", 0.2446, 0.1531, 0.1715], ["O", 0.1899, 0.3232, 0.6379], ["Al", 0.3508, 0.0452, 0.7621], ["N", 0.2485, 0.7654, 0.1556], ["O", 0.0456, 0.2934, 0.8241], ["N", 0.5294, 0.5535, 0.5352], ["Al", 0.1874, 0.012, 0.9688], ["Al", 0.3844, 0.0509, 0.354], ["Si", 0.9011, 0.3402, 0.1157], ["N", 0.6883, 0.166, 0.3848], ["Si", 0.5127, 0.1457, 0.5796], ["N", 0.0312, 0.0119, 0.964], ["Si", 0.5662, 0.6624, 0.6252], ["Al", 0.9201, 0.2358, 0.8614], ["N", 0.1063, 0.5322, 0.5173], ["O", 0.7401, 0.1255, 0.1739], ["O", 0.8071, 0.3208, 0.229], ["O", 0.4623, 0.6527, 0.1344], ["N", 0.6365, 0.505, 0.1948], ["N", 0.9781, 0.3908, 0.6336], ["O", 0.6279, 0.7293, 0.264], ["N", 0.4145, 0.883, 0.1178], ["O", 0.2698, 0.324, 0.8441], ["N", 0.3033, 0.9225, 0.3326], ["O", 0.2428, 0.4809, 0.0359], ["N", 0.3745, 0.8977, 0.7792], ["O", 0.8821, 0.7774, 0.6622], ["Si", 0.0405, 0.8634, 0.9568], ["Si", 0.6776, 0.2747, 0.4854], ["N", 0.4564, 0.2396, 0.8926], ["Si", 0.7036, 0.2299, 0.2537], ["Si", 0.7321, 0.3809, 0.9272], ["Si", 0.6989, 0.0348, 0.0824], ["O", 0.8022, 0.0293, 0.9887], ["N", 0.6833, 0.6479, 0.0449], ["O", 0.2802, 0.874, 0.5763], ["Si", 0.944, 0.8834, 0.1909], ["Si", 0.3187, 0.2198, 0.9205], ["O", 0.8268, 0.8321, 0.238], ["O", 0.857, 0.5539, 0.5995], ["N", 0.551, 0.6614, 0.7767], ["O", 0.2436, 0.3946, 0.2308], ["N", 0.269, 0.0963, 0.8748], ["O", 0.6924, 0.7038, 0.5861], ["N", 0.0651, 0.6315, 0.3058], ["O", 0.3259, 0.1615, 0.2812], ["O", 0.6551, 0.1074, 0.841], ["Al", 0.2695, 0.8201, 0.4399], ["Si", 0.1238, 0.3319, 0.2622], ["O", 0.1154, 0.758, 0.4698], ["N", 0.013, 0.4013, 0.1949], ["Si", 0.4172, 0.632, 0.8174], ["N", 0.8222, 0.4348, 0.0309], ["Al", 0.1987, 0.4053, 0.509], ["O", 0.7605, 0.2958, 0.5971], ["Si", 0.5211, 0.9706, 0.1311], ["Al", 0.5095, 0.3884, 0.928], ["Si", 0.9431, 0.0821, 0.046], ["Al", 0.3047, 0.4125, 0.7063], ["N", 0.3048, 0.7, 0.7567], ["N", 0.1799, 0.8583, 0.9218], ["O", 0.5145, 0.0357, 0.2598], ["O", 0.6374, 0.4793, 0.8902], ["O", 0.6712, 0.9284, 0.3668], ["Al", 0.5317, 0.4261, 0.4538], ["N", 0.8577, 0.1175, 0.7782], ["Si", 0.595, 0.6426, 0.1595], ["O", 0.1616, 0.48, 0.7732], ["Si", 0.6024, 0.0457, 0.3767], ["Si", 0.6967, 0.8475, 0.2559], ["Si", 0.8464, 0.7892, 0.7945]]}, "run_times": ["r²SCAN and HSE06 on the channel's crystal in our DFT code (8 atoms): 227 s on 16 vCPUs (AMD EPYC).", "melt, quench and vibrations of the glass with PET-MAD, 6 runs (124 atoms): 2,562 to 3,800 s each on 4 vCPUs (AMD EPYC).", "r²SCAN relaxation of the glass in our DFT code, 6 runs (124 atoms): 82 to 322 s each on 16 vCPUs (AMD EPYC, Intel Xeon).", "levels of the glass in our DFT code, once with HSE06 and twice with dielectric-dependent PBE0, 6 runs (124 atoms): 240 to 288 s each on 16 vCPUs (AMD EPYC).", "melt and quench of the insulator on the channel with PET-MAD, 10 runs (257 atoms): 611 to 1,524 s each on 16 vCPUs (AMD EPYC, Intel Xeon).", "r²SCAN relaxation of the stack in our DFT code, 10 runs (257 atoms): 231 to 495 s each on 16 vCPUs (AMD EPYC, Intel Xeon)."]}